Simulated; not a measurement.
{"material": "amorphous In₁₁Sn₇Se₅₂Te₃₀", "nominal_atomic_percent": {"In": 11.0, "Se": 52.0, "Sn": 7.0, "Te": 30.0}, "how_its_cells_were_made": "A learned potential (a NEP) cooled 6 melts of about 100 atoms (starting temperature 1200 K) at 0.7 to 2.1 K/ps, under 0.3 GPa, and another, PET-MAD, annealed them. VASP, in r²SCAN+rVV10 without spin, then relaxed each glass's atoms and volume at 0 K. The melts were cooled under a load, which was chosen to bring six trial glasses near their measured densities. So fast a quench leaves more disorder than a real glass has, and the composition may really crystallise or unmix.", "cell": "Number 3 of 6. One cell's values scatter about the glass's.", "atoms_in_the_cell": {"In": 10, "Se": 51, "Sn": 7, "Te": 30}, "structure": {"method": "A learned potential's quench, last relaxed in r²SCAN+rVV10 by our DFT code.", "cubic_cell_side_angstrom": 14.485, "positions_angstrom": {"In": [[14.42, 11.22, 8.11], [5.0, 12.52, 2.04], [8.17, 2.76, 6.85], [6.54, 5.18, 3.57], [10.94, 4.22, 8.93], [13.59, 0.82, 3.36], [1.77, 12.38, 4.79], [3.68, 5.61, 1.43], [11.54, 3.37, 12.64], [12.21, 11.48, 11.4]], "Se": [[10.57, 12.53, 13.11], [5.84, 11.36, 12.96], [10.7, 3.19, 6.36], [2.73, 3.3, 2.23], [0.74, 10.15, 3.88], [2.87, 11.78, 0.74], [5.91, 10.37, 7.24], [9.16, 4.77, 2.95], [2.69, 5.16, 5.54], [6.01, 4.14, 1.03], [1.68, 0.24, 3.6], [1.83, 12.71, 7.32], [11.14, 1.9, 10.31], [8.06, 0.37, 8.17], [12.87, 9.67, 6.68], [3.41, 6.4, 13.44], [11.02, 9.03, 14.31], [8.11, 3.86, 9.32], [4.2, 11.4, 4.27], [8.72, 11.12, 9.58], [0.16, 7.16, 12.79], [13.48, 4.61, 8.07], [14.26, 6.53, 9.21], [7.11, 1.63, 4.69], [10.13, 6.75, 8.03], [14.35, 11.53, 12.99], [12.85, 14.13, 5.64], [11.82, 5.18, 0.44], [6.26, 7.89, 11.63], [8.72, 13.68, 12.25], [11.45, 9.04, 10.81], [7.23, 8.95, 5.84], [12.59, 12.79, 9.2], [7.34, 11.41, 1.71], [7.43, 5.37, 6.15], [1.23, 3.05, 0.39], [14.09, 3.03, 12.2], [4.9, 3.67, 8.51], [8.11, 2.61, 13.07], [1.02, 9.64, 9.86], [10.57, 5.53, 11.54], [5.13, 0.59, 2.17], [12.5, 14.3, 1.25], [9.45, 9.81, 6.16], [5.98, 0.54, 11.02], [13.1, 3.31, 3.69], [4.6, 12.13, 9.28], [10.04, 1.9, 14.2], [2.63, 1.4, 10.24], [12.58, 6.3, 5.12], [5.04, 7.27, 3.0]], "Sn": [[12.27, 8.05, 8.61], [12.08, 7.07, 13.01], [10.02, 5.62, 5.48], [8.54, 1.53, 10.57], [13.98, 4.48, 1.6], [5.02, 0.25, 8.46], [6.72, 12.42, 10.76]], "Te": [[0.96, 6.74, 2.46], [2.04, 1.73, 5.84], [1.83, 11.59, 11.3], [7.57, 5.53, 14.04], [4.27, 9.62, 12.09], [1.01, 8.71, 5.95], [3.86, 7.37, 5.93], [11.01, 11.12, 3.6], [13.89, 0.51, 12.35], [3.76, 7.35, 8.81], [5.0, 0.65, 14.11], [8.8, 13.47, 1.6], [13.03, 11.89, 1.71], [6.97, 8.16, 0.47], [0.42, 8.58, 0.38], [4.68, 3.39, 4.97], [9.92, 13.6, 4.13], [12.07, 7.77, 3.1], [2.54, 13.88, 13.8], [3.08, 4.13, 12.33], [9.02, 12.16, 7.25], [6.48, 7.56, 9.1], [13.91, 1.46, 7.04], [8.77, 8.87, 12.94], [0.39, 14.37, 9.79], [2.37, 3.39, 8.58], [8.74, 2.18, 2.73], [5.51, 4.18, 11.04], [6.14, 12.39, 5.71], [9.4, 7.91, 3.46]]}}, "density": {"method": "The volume that VASP's r²SCAN+rVV10 gave after the learned potential's quench.", "known_error": "It was about 4% under the measured density in 32 chalcogenide glasses and films.", "g_per_cm3": 5.37}, "thermal_conductivity": {"method": "Calculated by the harmonic theory of Allen and Feldman, in r²SCAN+rVV10 without spin, by our plane-wave PAW DFT code. That relaxed the cell's atoms again at its volume, to 0.003 eV/Å, and found its force constants by perturbation theory, at 300 eV and Γ. They were interpolated to 4×4×4 wavevectors. The long-ranged forces of the Born charges are left out in this cell, where the filled and empty levels at that k-point, which may be a defect's, lie within 0.5 eV, and the levels there are smeared by 0.05 eV. A mode's diffusivity sums its couplings to the others by the heat flux, and we gave that sum's delta function a Gaussian's standard deviation of 0.31 meV, which is four spacings of the lower half of the modes. The modes have Bose–Einstein statistics, and the structure is frozen at every temperature. Anharmonicity, the long free paths of sound waves, any electrons' heat and a film's interfaces are left out.", "known_error": "It usually reads low, and it failed its check on changes. For about 35 chalcogenide glasses and films at room temperature, it gave a median of about 0.75 of the measured value, and 0.6 to 1.15 for eight in ten. Most bulk selenides read about 0.7, as did Ge₂Sb₂Te₅, the best-measured film, while one laboratory's films and two Te-rich glasses mostly read high. It followed the changes among bulk Ge–Ga–Se glasses, but among like tellurides it did worse than assuming none. Other temperatures are unchecked, and many such glasses soften or crystallise below 600 K.", "at_300_k_w_per_m_k": 0.15, "along_x_y_and_z_at_300_k_w_per_m_k": [0.148, 0.145, 0.156], "by_temperature_w_per_m_k": {"100 K": 0.139, "150 K": 0.145, "200 K": 0.148, "250 K": 0.149, "300 K": 0.15, "400 K": 0.15, "500 K": 0.15, "600 K": 0.151}}, "notes_on_the_results": {"remarks": ["1 of the 6 melts showed Bragg peaks at first, and ended amorphous only when cooled again, faster."]}, "run_times": ["r²SCAN+rVV10 relaxation, perturbation theory and Allen–Feldman sums in our DFT code (98 atoms): 942 s on 16 vCPUs (AMD EPYC)."]}